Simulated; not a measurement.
{"formula": "LiBaGdO3", "space_group": "Cmcm", "property": "electric field gradients and quadrupole couplings", "method": {"name": "r²SCAN", "program": "dft", "known_error": "In our tests on 74 crystals, none a known magnet or with a U, 83 quadrupole couplings lay typically 10% from the measured ones, but small ones can be far off, and in four salts with nearly degenerate d orbitals Fe's Mössbauer splittings were mostly 1.6 to 3 times too large."}, "notes": ["The gradients are for atoms at rest. Vzz is the tensor's principal value of largest size. A coupling is the size of eQVzz/h, for the isotope's tabulated quadrupole moment Q (Stone, IAEA, INDC(NDS)-0833, 2021). A site's number counts its element's sites in the structure's order.", "Spin–orbit coupling is left out, which can move the gradients at and beside Gd. In our tests it moved some heavy elements' by next to nothing, and Bi's in Bi₂Se₃ by over half.", "The gradient at Gd is less sure than the known error says: in our tests on three metals, Gd's was 0.4 to 1.6 times the measured one.", "The gradients are those of the magnetic state, whose order, uneven filling of the orbitals or slight distortion can give a site a gradient or an asymmetry that the structure's symmetry forbids. Where it makes a site's atoms differ, the largest is given. An NQR line leaves out the hyperfine field of that order, which would split it.", "The remaining notes are on the crystal's structure and ground state.", "The gap in r²SCAN is typically 20 to 30% too narrow, by our tests.", "r²SCAN can choose the wrong magnetic order, or give one to a crystal that really has none."], "caution": "Some of these results are doubtful; see the notes after them.", "values": {"sites": {"Li": {"Vzz_1e21_V_per_m2": -0.097, "asymmetry": 0.09, "Vzz_axis": "along c", "isotope": "7Li", "quadrupole_coupling_size_MHz": 0.094, "highest_NQR_line_MHz": 0.047}, "Ba": {"Vzz_1e21_V_per_m2": -4.55, "asymmetry": 0.81, "isotope": "137Ba", "quadrupole_coupling_size_MHz": 26.0, "highest_NQR_line_MHz": 14.3}, "Gd": {"Vzz_1e21_V_per_m2": 13.3, "asymmetry": 0.36, "isotope": "155Gd", "quadrupole_coupling_size_MHz": 408, "highest_NQR_line_MHz": 209}, "O1": {"Vzz_1e21_V_per_m2": -1.91, "asymmetry": 0.24, "isotope": "17O", "quadrupole_coupling_size_MHz": 1.18, "highest_NQR_line_MHz": 0.351}, "O2": {"Vzz_1e21_V_per_m2": 0.84, "asymmetry": 0.14, "isotope": "17O", "quadrupole_coupling_size_MHz": 0.52, "highest_NQR_line_MHz": 0.155}}}, "structure": {"cell": {"a": 3.531, "b": 11.575, "c": 8.844}, "sites": [["Li", "4c", 0, 0.4687, 0.25], ["Ba", "4c", 0, 0.7422, 0.25], ["Gd", "4a", 0, 0, 0], ["O", "4c", 0, 0.0587, 0.25], ["O", "8f", 0, 0.3795, 0.0708]], "relaxed_in": "r²SCAN", "starting_structure": "a guess, made by putting other elements into another crystal's structure, and relaxing or resizing it with learned potentials"}, "ground_state": {"method": "r²SCAN", "program": "dft", "energy_above_hull_meV_per_atom": 0, "magnetic_order": "antiferromagnetic"}, "notes_on_the_results": {"notes": ["Where the asymmetry is near 1, Vzz's sign and axis say little."]}, "run_times": {"this_property": ["r²SCAN single point with electric field gradients (24 atoms, 144 k-points, spin-polarised): 65 s on 16 vCPUs (Intel Xeon)."]}}